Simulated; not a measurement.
{"formula": "C3H9Cl2CuNO2", "space_group": "P2_1/c", "property": "orbital make-up of the electronic states", "method": {"name": "r²SCAN+rVV10, with Löwdin's projections of the states", "program": "our DFT code", "known_error": "In our tests on 61 crystals, our DFT code and VASP agreed within 0.05 eV on a centre and 1 point on a share nine times in ten, but another choice of orbitals often changes a share by 10 to 60% of itself, and typically moves a centre by 0.1 eV, or by 0.3 for an early metal's d and 0.7 for a metal's p."}, "notes": ["Our DFT code projects the states on free atoms' orbitals, made orthogonal by Löwdin's method, and our own script averages over energy, so counts and shares are approximate.", "A shell's centre is the mean energy of the middle 80% of its filled states, over all its element's atoms, and its marks are the means around their 10% and 90% points. Its count includes its share of the bonds, so a formally empty shell has one too.", "What a shell has below the lowest energy that is counted, as in the 2s bands of N, O and F, is left out, so its count can be short.", "Energies are from the valence-band top, and states are counted down to −12 eV. A shell may have gaps between its marks, so its centre is a mean and needn't be a level. Weight in a distant band can pull a mark far out, and the centre too.", "The shares of the highest filled and the lowest empty state are means over any states that are degenerate with them. Those within 0.3 eV can differ, since a flatter band nearby can outweigh that state.", "The rest of the states lies in shells that aren't named, such as most elements' outer s, or in no orbital, as between the atoms. Most metals' empty p shells aren't projected on, so their neighbours' counts and shares take in part of that weight.", "The remaining notes are on the crystal's structure and ground state.", "r²SCAN binds monovalent Cu in oxides too weakly against divalent Cu and the metal, by about 0.1 eV for each Cu atom in our test against measurement. So it makes Cu₂O unstable against CuO and Cu, though the real one is stable. r²SCAN binds monovalent Cu in halides too weakly against divalent Cu and the metal, by 0.3 to 0.5 eV for each Cu atom in our tests against measurement. So it makes the real CuCl, CuBr and CuI unstable, and halides with less Cu too stable.", "Without a U, the gap in r²SCAN+rVV10 of a compound with moments on an open d shell can be several times too narrow.", "r²SCAN+rVV10 can choose the wrong magnetic order, or give one to a crystal that really has none."], "caution": "The crystal's structure or ground state is in some doubt; see the notes after the results.", "values": {"filled_shells": {"N 2p": {"electrons_per_atom": 2.8, "centre_eV": -4.61, "lower_mark_eV": -7.7, "upper_mark_eV": -0.6}, "H 1s": {"electrons_per_atom": 0.6, "centre_eV": -5.62, "lower_mark_eV": -8.9, "upper_mark_eV": -2.7}, "Cu 3d": {"electrons_per_atom": 9.3, "centre_eV": -2.06, "lower_mark_eV": -4.0, "upper_mark_eV": -0.5}, "C 2p": {"electrons_per_atom": 2.8, "centre_eV": -5.38, "lower_mark_eV": -8.2, "upper_mark_eV": -3.4}, "O 2p": {"electrons_per_atom": 4.8, "centre_eV": -4.79, "lower_mark_eV": -8.5, "upper_mark_eV": -1.3}, "Cl 3p": {"electrons_per_atom": 5.6, "centre_eV": -2.04, "lower_mark_eV": -3.7, "upper_mark_eV": -0.6}}, "shares_within_0.3_eV_of_the_valence_band_top_percent": {"Cu 3d": 46, "Cl 3p": 40, "O 2p": 8, "N 2p": 2, "H 1s": 1, "C 2p": 1, "the rest": 2}, "shares_within_0.3_eV_of_the_conduction_band_bottom_percent": {"Cu 3d": 59, "Cl 3p": 22, "O 2p": 13, "H 1s": 1, "the rest": 4}, "shares_of_the_highest_filled_state_percent": {"Cl 3p": 47, "Cu 3d": 44, "O 2p": 5, "N 2p": 1, "the rest": 2}, "shares_of_the_lowest_empty_state_percent": {"Cu 3d": 61, "Cl 3p": 20, "O 2p": 13, "C 2p": 1, "H 1s": 1, "N 2p": 1, "the rest": 4}, "other_spins_edge_below_the_valence_band_top_eV": 0.19, "other_spins_edge_above_the_conduction_band_bottom_eV": 3.16, "top_and_bottom_have_opposite_spins": false}, "structure": {"cell": {"a": 9.053, "b": 12.32, "c": 6.827, "beta": 98.66}, "sites": [["N", "4e", 0.1535, 0.054, 0.0927], ["H", "4e", -0.0057, 0.1085, 0.2629], ["H", "4e", 0.0403, 0.1853, 0.9488], ["H", "4e", 0.1136, 0.002, 0.371], ["H", "4e", 0.1592, 0.1125, 0.8072], ["H", "4e", 0.1833, 0.1364, 0.3634], ["H", "4e", 0.2246, 0.5981, 0.68], ["H", "4e", 0.2387, 0.1997, 0.0017], ["H", "4e", 0.4798, 0.5199, 0.2398], ["H", "4e", 0.4744, 0.1157, 0.3895], ["Cu", "4e", 0.3733, 0.6929, 0.3544], ["C", "4e", 0.1079, 0.0764, 0.2839], ["C", "4e", 0.147, 0.1434, 0.9532], ["C", "4e", 0.2209, 0.5377, 0.5623], ["O", "4e", 0.2765, 0.556, 0.4073], ["O", "4e", 0.4823, 0.0941, 0.2528], ["Cl", "4e", 0.2137, 0.7045, -0.0037], ["Cl", "4e", 0.4675, 0.1667, 0.688]], "relaxed_in": "r²SCAN+rVV10", "starting_structure": "a measured one from the Crystallography Open Database"}, "ground_state": {"method": "r²SCAN+rVV10", "program": "our DFT code", "energy_above_hull_meV_per_atom": 152, "magnetic_order": "ferromagnetic", "kind_of_order_is_decided_in_this_method": false}, "notes_on_the_results": {"notes": ["The remaining notes are on the crystal's structure and ground state.", "Its volume ends 6% smaller than in the measured structure from which it began. The calculation leaves out thermal and zero-point expansion.", "The magnetic order is undecided, since the lowest states are too close to rank with confidence."]}, "run_times": {"this_property": ["Our DFT code, r²SCAN+rVV10 single point with density of states (72 atoms, 36 k-points, 315-point k-mesh for the density of states, spin-polarised): 7.5 min on 16 vCPUs (AMD EPYC)."]}}